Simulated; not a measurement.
{"formula": "MgInIO6", "space_group": "P-31c", "property": "refractive index and optical absorption", "method": {"name": "r²SCAN by independent particles, moved to HSE06's gap, without excitons, local fields, phonons or spin–orbit coupling", "program": "dft", "known_error": "In our tests on 54 crystals with direct gaps over 1.2 eV, it missed the refractive index measured below the gap by 3% on average, while Abbe numbers were about a quarter too high, and absorption near the edge was often only half the measured."}, "notes": ["If p, d or f levels of I form a band edge, spin–orbit coupling mixes them, which can brighten a weak or forbidden transition, though not one that parity forbids, and can shrink the spread between polarisations.", "The onsets share the error of HSE06's gap. In our tests on 31 oxides and halides of Zn, Cd, Ga, In, Ge, Sn or Sb, HSE06's gap was nearly always narrower than the measured one, by 0.55 eV on average.", "The remaining notes are on the crystal's structure and ground state.", "The gap in r²SCAN is typically 20 to 30% too narrow, by our tests."], "structure": {"cell": {"a": 5.265, "c": 8.868}, "sites": [["Mg", "2b", 0, 0, 0], ["In", "2c", "1/3", "2/3", 0.25], ["I", "2d", "2/3", "1/3", 0.25], ["O", "12i", 0.0392, 0.3683, 0.6303]], "relaxed_in": "r²SCAN", "starting_structure": "a calculated one from the Alexandria database"}, "values": {"refractive_index_at_long_wavelengths": 1.87, "electronic_permittivity": 3.49, "refractive_index_at_589_nm": 1.9, "refractive_index_at_589_nm_by_polarisation": {"across c": 1.92, "along c": 1.86}, "birefringence_at_long_wavelengths": 0.056, "birefringence_at_589_nm": 0.053, "abbe_number": 39, "onset_of_direct_absorption_at_1_per_μm_eV": 3.98, "onset_above_band_gap_eV": 0.25, "onset_of_direct_absorption_at_10_per_μm_eV": 5.14, "direct_absorption_at_589_nm_per_μm": 0, "efficiency_of_an_ideal_solar_cell_0.5_μm_thick_by_direct_absorption_percent": 0.0}, "ground_state": {"method": "r²SCAN", "program": "dft", "energy_above_hull_meV_per_atom": 23, "magnetic_order": "none"}, "notes_on_the_results": {"notes": ["Every transition is moved up by 1.18 eV, which makes the least direct gap 3.78 eV, as in HSE06. The band gap in HSE06 is 3.73 eV, and without phonons nothing is absorbed between the two.", "The transition across r²SCAN's least direct gap, at Γ, is weak: its Kane energy 2|p|²/m is 0.10 eV, as a mean over polarisations (0.16 across c and 0.00 along c). That is summed over the 2 transitions within about 0.03 eV of the lowest. The first transition at that point whose mean Kane energy is 1 eV or more lies 0.17 eV higher.", "Some polarisation reaches 1 per μm at 3.95 eV, and at 4.33 eV all of them do, a spread of 0.38 eV. By axis, it is first reached at 4.33 eV across c and 3.95 eV along c.", "Up to 11 eV, the mean ε₂, smoothed by 0.1 eV, has peaks of 1.6 at 6.1 eV and 4.8 at 9.8 eV."]}, "run_times": {"this_property": ["HSE06 single point with band energies (18 atoms, 48 k-points, bands at 3 k-points): 26 s on 16 vCPUs (Intel Xeon).", "r²SCAN single point with independent-particle optics (18 atoms, 81 k-points, 125 bands, k·p interpolation between the k-points): 74 s on 4 vCPUs (Intel Xeon).", "r²SCAN single point with independent-particle optics (18 atoms, 81 k-points, 1 k-point for the optics, 28 empty bands): 16 s on 4 vCPUs (Intel Xeon).", "Together these used 13 vCPU-minutes."]}}